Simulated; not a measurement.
{"formula": "KNaZnO2", "space_group": "C2/c", "property": "elastic stiffness", "method": {"name": "r²SCAN, from the stresses under strains of about 1% with the atoms relaxed, at 0 K", "program": "dft", "known_error": "In our tests of r²SCAN on semiconductors and insulators without moments, the bulk modulus was typically 6% from the measured one (167 crystals), and the shear modulus 4%, mostly too high (57)."}, "notes": ["The constants are the independent ones, in Voigt's notation, with x along a and y in the plane of a and b.", "The first three moduli are a polycrystal's, as Hill's means of Reuss's and Voigt's bounds, and they give the sound speeds and the Debye temperature. The hydrostatic bulk modulus is a single crystal's, in the limit of zero pressure. The minimum conductivity is Cahill's estimate of what vibrations alone would carry in the same solid fully disordered, at high temperature, and isn't the crystal's.", "An elastically stable crystal can still have unstable vibrations.", "The remaining notes are on the crystal's structure and ground state.", "A measured crystal that otherwise matches it is reported with a distortion to a lower symmetry, which the calculated one lacks.", "The gap of an oxide of Zn, Cd, In or tetravalent Sn in r²SCAN is often half the real one."], "caution": "Some of these results are doubtful; see the notes after them.", "structure": {"cell": {"a": 6.986, "b": 9.611, "c": 5.514, "beta": 126.23}, "sites": [["K", "4e", 0, 0.1254, 0.25], ["Na", "4e", 0, 0.7711, 0.25], ["Zn", "4e", 0, 0.4901, 0.25], ["O", "8f", 0.181, 0.3925, 0.1326]], "relaxed_in": "r²SCAN", "starting_structure": "a measured one from the Crystallography Open Database"}, "values": {"bulk_modulus_GPa": 61.8, "shear_modulus_GPa": 16.9, "young_modulus_GPa": 46.4, "poisson_ratio": 0.37, "elastically_stable": true, "elastic_constants_GPa": {"C11": 99.5, "C12": 55.7, "C13": 54.4, "C22": 81.5, "C23": 28.8, "C33": 117, "C44": 6.1, "C55": 34.7, "C66": 26.6, "C15": 3.2, "C25": -5.1, "C35": -12.0, "C46": 8.8}, "density_g_per_cm3": 3.55, "hydrostatic_bulk_modulus_GPa": 59.7, "bulk_modulus_bounds_GPa": [59.7, 64.0], "shear_modulus_bounds_GPa": [9.7, 24.1], "universal_anisotropy_index": 7.5, "bulk_over_shear_modulus": 3.66, "young_moduli_along_x_y_z_GPa": [47.1, 48.7, 81.2], "linear_compressibilities_along_x_y_z_per_TPa": [1.46, 9.39, 5.9], "longitudinal_sound_speed_km_per_s": 4.88, "transverse_sound_speed_km_per_s": 2.18, "mean_sound_speed_km_per_s": 2.46, "debye_temperature_K": 298, "minimum_lattice_thermal_conductivity_W_per_m_K": 0.85}, "ground_state": {"method": "r²SCAN", "program": "dft", "energy_above_hull_meV_per_atom": 0, "magnetic_order": "none"}, "notes_on_the_results": {"notes": ["The crystal is so anisotropic that its polycrystal's shear modulus, and what follows from that, is only a rough guide.", "The remaining notes are on the crystal's structure and ground state.", "The crystal's relaxation began in space group P2_1/c with 20 atoms in the primitive cell, and ended within 0.03 Å of the higher symmetry of space group C2/c."]}, "run_times": {"this_property": ["r²SCAN relaxation in a fixed cell for the elastic constants, 9 runs (10 atoms, 120 k-points): from 5 s (1 step) to 13 s (5 steps) on 16 vCPUs (AMD EPYC), summing to 86 s."]}}